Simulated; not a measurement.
{"formula": "Zr3Rh2Ir", "space_group": "Cmmm", "property": "plasma frequency and Fermi velocity", "method": {"name": "r²SCAN", "program": "The DFT code and BoltzTraP2 26.3.1", "known_error": "In our tests on 28 metals, its plasma frequencies missed the measured ones by 13% in the median and were mostly too high, most of all in the magnets Fe and FeSn, at 1.7 and 2.6 times the measured."}, "notes": ["BoltzTraP2 interpolated the bands from 822 irreducible k-points. The sums over the Fermi surface are at 300 K, without spin–orbit coupling. The plasma frequency is Drude's, unscreened. All electrons are taken to have one mean free path λ, which isn't calculated. Correlations that make electrons heavier are left out."], "structure": {"cell": {"a": 4.613, "b": 13.868, "c": 3.325}, "sites": [["Zr", "2a", 0, 0, 0], ["Zr", "4i", 0, 0.3344, 0], ["Rh", "4j", 0, 0.1696, 0.5], ["Ir", "2c", 0.5, 0, 0.5]], "relaxed_in": "r²SCAN", "starting_structure": "a calculated one from the Alexandria database"}, "values": {"plasma_frequency_eV": 6.09, "rms_fermi_velocity_1e5_m_per_s": 5.37, "resistivity_times_mean_free_path_1e-16_ohm_m2": 7.48, "lowest_plasma_frequency_eV": 5.36, "highest_plasma_frequency_eV": 6.8, "resistivity_times_mean_free_path_along_best_axis_1e-16_ohm_m2": 6.14, "resistivity_times_mean_free_path_along_worst_axis_1e-16_ohm_m2": 9.35}, "ground_state": {"method": "r²SCAN", "program": "dft", "energy_above_hull_meV_per_atom": 95, "magnetic_order": "none"}, "notes_on_the_results": {"notes": ["The plasma frequency is 6.80 eV along c, 6.02 along a and 5.36 along b, with a root mean square of 6.09. On their own k-mesh, these sums have 0.87 states per eV and atom at the Fermi level.", "The resistivity times λ is 6.14 × 10⁻¹⁶ Ω m² along c, 7.61 along a and 9.35 along b, with a harmonic mean of 7.48."]}, "run_times": {"this_property": ["r²SCAN single point with band energies (6 atoms, 384 k-points, bands at 132 k-points): 12 s on 4 vCPUs (AMD EPYC).", "r²SCAN single point with band energies, 4 runs (6 atoms, 384 k-points): from 7 s (bands at 318 k-points) to 13 s (bands at 822 k-points) on 16 vCPUs (AMD EPYC), summing to 38 s.", "BoltzTraP2, band interpolation and Boltzmann transport, 3 runs (6 atoms, 7 bands): from 6 s (132 irreducible k-points) to 9 s (822 irreducible k-points) on 4 vCPUs (AMD EPYC), summing to 23 s.", "Together these used 12 vCPU-minutes."]}}